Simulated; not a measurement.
{"formula": "SrPt3P", "space_group": "P4/nmm", "property": "surface energy and work function", "of": {"face": "(1 0 0)", "termination": "half a plane of SrPtP, with 2 Pt at 1.46 Å beneath it as cut"}, "method": {"name": "r²SCAN on a slab", "program": "dft", "known_error": "In our r²SCAN tests, work functions were 0.2 eV too low on average and up to 0.7 (37 faces of 16 crystals), and five elements' mean surface energies within 21% of measurement; compounds' are untested."}, "notes": ["The surface stress is rough: in our test on one face of a metal, it went from 0.8 to 1.9 N/m with the mesh and the thickness.", "The cut leaves half of one plane on each side, and a face that ends in a whole plane can have very different values.", "The cut breaks 19.0 Sr–Pt (3.01 to 3.40 Å), 12.7 Pt–Pt (2.85 to 2.92 Å), 6.3 Pt–P (2.39 Å) and 6.3 Sr–P (3.28 Å) bonds per nm², for the two new faces together.", "The slab is bare and stoichiometric. A learned potential (PET-OMat) chose its cut and starting positions, from which r²SCAN relaxed it. A reconstruction may have been missed, and no other thickness was tried.", "The values leave out spin–orbit coupling."], "structure": {"origin_choice": 2, "cell": {"a": 5.834, "c": 5.416}, "sites": [["Sr", "2a", 0.75, 0.25, 0], ["Pt", "2c", 0.25, 0.25, 0.1367], ["Pt", "4e", 0, 0, 0.5], ["P", "2c", 0.25, 0.25, 0.724]], "relaxed_in": "r²SCAN", "starting_structure": "a calculated one from the Materials Cloud three-dimensional crystals database, as copied in the data set Massive Atomic Diversity", "slab": {"atoms": 60, "thickness_A": 17.5, "surface_cell": {"a": 5.83, "b": 10.83, "gamma": 90.0}}}, "values": {"surface_energy_J_per_m2": 1.01, "work_function_eV": 3.91, "tensile_surface_stress_averaged_over_directions_N_per_m": 1.3, "outer_atoms_move_out_from_slab_middle_A": {"Sr": 0.03, "P": -0.15, "Pt": -0.08}}, "ground_state": {"method": "r²SCAN", "program": "dft", "energy_above_hull_meV_per_atom": 0, "magnetic_order": "none"}, "run_times": {"this_property": ["The learned potential PET-OMat, first guess at the structure, which DFT may not use (10 atoms): 8 s on 4 vCPUs (AMD EPYC).", "The learned potential PET-OMat, screening and relaxations of candidate slabs, 3 runs (at most 112 atoms): from 61 s (1 face) to 4.0 min (13 faces) on 16 vCPUs (AMD EPYC), summing to 6.2 min.", "r²SCAN relaxation in a fixed cell, 3 runs (cell with vacuum): from 37 s (30 atoms, 49 k-points, 5 steps) to 4.8 min (60 atoms, 28 k-points, 6 steps) on 16 vCPUs, summing to 7.1 min.", "r²SCAN single point, 6 runs: from 13 s (10 atoms, 1,200 k-points) to 2.2 min (60 atoms, 50 k-points, cell with vacuum) on 16 vCPUs (AMD EPYC), summing to 5.2 min.", "Together these used 5.0 vCPU-hours.", "These runs were for 3 cuts of its faces together."]}}